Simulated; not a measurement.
{"formula": "BaCo2As2", "space_group": "I4/mmm", "property": "surface energy and work function", "of": {"face": "(1 0 1)", "termination": "half a plane of Ba, with Co at 0.94 Å beneath it as cut"}, "method": {"name": "r²SCAN on a slab", "program": "dft", "known_error": "In our r²SCAN tests on four faces of Fe and Ni, work functions were 0.25 to 1.0 eV too low, and Fe's mean surface energy matched measurement; other magnets' are untested."}, "notes": ["The slab was started in the crystal's magnetic order, and no other was tried at the face.", "The surface stress is rough: in our test on one face of a metal, it went from 0.8 to 1.9 N/m with the mesh and the thickness.", "The moments are sizes, for each element's outermost atoms, however deep those lie. Each is within a sphere whose radius is about 0.4 of its atom's shortest bond, so a change in that bond at the face changes the value by that alone.", "The cut leaves half of one plane on each side, and a face that ends in a whole plane can have very different values.", "The cut breaks 15.3 Ba–As (3.37 to 3.44 Å), 7.6 Co–As (2.32 Å) and 7.6 Co–Co (2.76 to 2.84 Å) bonds per nm², for the two new faces together.", "The slab is bare and stoichiometric. A learned potential (PET-OMat) chose its cut and starting positions, from which r²SCAN relaxed it. A reconstruction may have been missed, and no other thickness was tried.", "The remaining notes are on the crystal's structure and ground state.", "r²SCAN can give a metal moments that are too large, or that the real one lacks, and can choose the wrong order."], "caution": "Some of these results are doubtful; see the notes after them.", "values": {"surface_energy_J_per_m2": 0.87, "work_function_eV": 2.31, "tensile_surface_stress_averaged_over_directions_N_per_m": 0.0, "outer_atoms_move_out_from_slab_middle_A": {"Ba": -0.18}, "moment_within_spheres_of_topmost_atoms_μB": {"Co": 1.54}, "their_moment_within_spheres_in_the_crystal_μB": {"Co": 1.12}}, "structure": {"cell": {"a": 3.955, "c": 12.639}, "sites": [["Ba", "2a", 0, 0, 0], ["Co", "4d", 0, 0.5, 0.25], ["As", "4e", 0, 0, 0.3467]], "relaxed_in": "r²SCAN", "starting_structure": "a calculated one from the Materials Project", "slab": {"atoms": 30, "thickness_A": 11.3, "surface_cell": {"a": 6.89, "b": 7.91, "gamma": 73.8}}}, "ground_state": {"method": "r²SCAN", "program": "dft", "energy_above_hull_meV_per_atom": 0, "magnetic_order": "antiferromagnetic"}, "notes_on_the_results": {"notes": ["Those differ slightly, which adds to the error of any difference between the runs, and can by itself fail a check.", "Another cut of this face gives 0.86 J/m².", "The remaining notes are on the crystal's structure and ground state.", "In its magnetic order, a distortion strains the crystal by up to 1.5%, which is averaged out in the structure that is given."]}, "run_times": {"this_property": ["The learned potential PET-OMat, first guess at the structure, which DFT may not use (10 atoms): 8 s on 4 vCPUs (AMD EPYC).", "The learned potential PET-OMat, screening and relaxations of candidate slabs, 3 runs (at most 96 atoms): from 57 s (1 face) to 6.0 min (12 faces) on 16 vCPUs (AMD EPYC), summing to 8.2 min.", "r²SCAN relaxation in a fixed cell, 4 runs (spin-polarised, cell with vacuum): from 73 s (20 atoms, 49 k-points, 4 steps) to 5.2 min (40 atoms, 25 k-points, 10 steps) on 16 vCPUs (AMD EPYC), summing to 13 min.", "r²SCAN single point (20 atoms, 100 k-points, spin-polarised, cell with vacuum): 7.1 min on 16 vCPUs (AMD EPYC).", "r²SCAN single point, 6 runs (spin-polarised): from 56 s (10 atoms, 1,100 k-points) to 3.9 min (30 atoms, 56 k-points, cell with vacuum) on 16 vCPUs (AMD EPYC), summing to 14 min.", "Together these used 11 vCPU-hours.", "These runs were for 4 cuts of its faces together."]}}